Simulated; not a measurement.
{"material": "rutile TiO₂ with 1 Al for Ti and 1 Ta for Ti in 8 formula units, in the lowest arrangement found, as a (001) film at 0% biaxial strain", "wanted": "its permittivity, soft modes and gap, as a capacitor's dielectric", "series": ["rutile TiO₂ with 1 Al for Ti and 1 M for Ti in 8 formula units, in the lowest arrangement found, as a (001) film at 0% biaxial strain: M changes", "rutile TiO₂ with 1 Al for Ti in 8 formula units, made neutral, in the lowest arrangement found, as a (001) film at 0% biaxial strain: what makes it neutral changes", "rutile TiO₂ with 1 Al for Ti and 1 Ta for Ti in 8 formula units, in the lowest arrangement found, as a (hkl) film at 0% biaxial strain: the film's plane changes", "rutile TiO₂ with 1 Al for Ti and 1 Ta for Ti in 8 formula units, in the lowest arrangement found, as a (001) film under biaxial strain: the strain changes"], "method": "Plane-wave PAW DFT in VASP 6.6.1 (a patched build, r10), at 0 K and without spin, in a neutral periodic cell, Ti₆AlTaO₁₆. It has a cutoff of 600 eV, mostly the GW potentials, a correction for Pulay stress, and 16 k-points, moved a quarter of a step off Γ. The learned potential PET-MAD relaxed all 4 distinct arrangements of the added and missing atoms, and the film keeps the stress-free cell's. It then searched for distortions from 33 shaken starts, and PBEsol relaxed its lowest minimum. As the cell repeats, its added Al and Ta atoms form endless rows of sites under 4.7 Å apart. Each functional relaxed the atoms and the lattice itself, and went on downhill wherever a vibration at Γ was unstable, alone or with a strain, whose stiffness was taken from the learned potential. So only distortions with this cell's period were tried. The film is a bulk cell with no surfaces, which can stretch and shear out of its plane. Its strain is counted from the stress-free cell's lattice in the same functional, with the shear that its dopants' order gives it, and is positive in tension. Force constants are by central differences: along all 69 directions in PBEsol, and along the soft and polar ones (11 in r²SCAN+rVV10 and 13 in the LDA) in the others, with PBEsol's between the rest. Optical permittivities and Born charges are by perturbation theory, which VASP doesn't have for meta-GGAs. So each permittivity that is labelled r²SCAN+rVV10 has that functional's structure and forces, but PBEsol's optical part and Born charges on that structure. For fields of 1 MV/cm, the atoms are relaxed at fixed strain under the field's forces on their zero-field Born charges, with the symmetry that the field leaves. Gaps are on a finer mesh through Γ. A hybrid's is for the r²SCAN+rVV10 structure, as PBEsol's gap there plus the hybrid's change from it on a coarse mesh. The dielectric-dependent hybrid is PBE0 with its share of exact exchange set to 1 over PBEsol's mean optical permittivity there.", "definitions": "Permittivities are relative and at fixed strain, for one domain with classical ions at 0 K, and have no part from moving walls, hopping defects or carriers. a, b and c are the conventional axes of the ideal rutile structure, as this cell deforms them. Where it shears them, values along a, b and c are along the three perpendicular directions that lie nearest to them. A mean is a third of the trace. A numerical range is for every force constant being 0.1 eV/Å² stiffer or softer, and a permittivity is given as over a value where a direction that carries a dipole is too flat to resolve. The permittivity between two fields is the change in electric displacement over the change in field, each applied to the relaxed cell. An axis's soft mode is the lowest transverse vibration that gives at least a tenth of the ions' permittivity along it, or else the one that gives most. Where several give about a tenth, a slight change in the forces can change which that is. Even with no strain, a film's plane can split equal vibrations, and so their share. A negative frequency is an imaginary one. A polar distortion is one that allows a polarisation which the ions on their ideal sites wouldn't, and may be only a dopant's off-centring. Shifts are from the nearest ideal sites, less the anions' mean shift. Their polarisation has no part from the electrons, and includes that of the atoms that move around a dopant or vacancy, which isn't ferroelectricity. Space groups hold within 0.012 Å, and coordinations are Hoppe's effective ones. A cell's framework is the bonds of the cations on Ti's sites, up to 1.3 times each one's mean length. The cell counts as its phase while it keeps most of the ideal framework's bonds, gains few others, and keeps roughly its shape, so it may be tilted, distorted, or rebuilt around a dopant.", "known_errors": ["Against measurements, where the first method is judged by marks that were set beforehand. In these checks alone, a cell with any polar distortion counts as having a 1/ε of 0, since none of the measured crystals is ferroelectric.", "1/ε of rutile, anatase, SnO₂ and GeO₂ at room temperature, in r²SCAN+rVV10, PBEsol and the LDA: 7 values are off by a mean 27%, 31% and 21%, or with signs −23%, −31% and −19% (mark 20%). That misses.", "1/ε of rutile, titanates and BaZrO₃ under 50 K, in r²SCAN+rVV10, PBEsol and the LDA: 6 values are off by a mean 32%, 49% and 31%, or with signs −27%, −49% and −2.7% (mark 20%). That misses.", "1/ε between undoped oxides or their axes, in r²SCAN+rVV10, PBEsol and the LDA: 20 changes are off by 23%, 24% and 26% of their mean size (mark 50%); the sign is right in 20, 20 and 20 of 20 (mark 80%). That passes. Scored again afterwards, with each polar cell's own permittivity: 20 changes are off by 24%, 26% and 26% of their mean size; the sign is right in 20, 19 and 20 of 20.", "1/ε with doping or alloying, in rutile, perovskites and MgO, where Al in rutile has only a sign, in r²SCAN+rVV10, PBEsol and the LDA: 7 changes are off by 132%, 122% and 136% of their mean size (mark 50%); the sign is right in 8, 5 and 7 of 10 (mark 80%). That misses. Scored again afterwards, with each polar cell's own permittivity: 7 changes are off by 62%, 72% and 63% of their mean size; the sign is right in 8, 6 and 7 of 10.", "Anatase's soft mode under strain, with no measurement on strained rutile, in r²SCAN+rVV10, PBEsol and the LDA: 3 changes are off by 113%, 121% and 62% of their mean size (mark 50%); the sign is right in 3, 3 and 3 of 3 (mark 100%). That misses.", "SrTiO₃'s permittivity between ±1 MV/cm at room temperature, from a fit that is probably extrapolated, and which of two directions in rutile a field lowers more, in r²SCAN+rVV10, PBEsol and the LDA: 1 value is off by 39%, 54% and 17%, or with signs 39%, 54% and 17% (mark 30%); the sign is right in 1, 1 and 1 of 1 (mark 100%). That misses.", "Undoped oxides' soft modes at room temperature, in r²SCAN+rVV10, PBEsol and the LDA: 11 values are off by a mean 17%, 27% and 15%, or with signs −14%, −27% and −9% (mark 15%). That misses.", "Lattice constants from rutile to RuO₂, IrO₂ and SnO₂, in r²SCAN+rVV10, PBEsol and the LDA: 6 changes are off by 10%, 17% and 16% of their mean size (mark 20%); the sign is right in 6, 6 and 6 of 6 (mark 100%). That passes.", "Undoped oxides' lattice constants at room temperature, in r²SCAN+rVV10, PBEsol and the LDA: 12 values are off by a mean 0.2%, 0.3% and 1.2%, or with signs −0.2%, −0.3% and −1.2% (mark 0.5%). That passes.", "Undoped oxides' optical permittivity, which for the first method is PBEsol's on its structure, in r²SCAN+rVV10, PBEsol and the LDA: 7 values are off by a mean 15%, 16% and 15%, or with signs 15%, 16% and 15% (mark 10%). That misses.", "Undoped oxides' gaps, mostly optical ones, in HSE06, the dielectric-dependent hybrid, r²SCAN+rVV10, PBEsol and the LDA: 18 values are off by a mean 8%, 6%, 29%, 42% and 40%, or with signs −2.6%, 3.0%, −29%, −42% and −40% (mark 10%); 11 changes are off by 38%, 20%, 38%, 48% and 43% of their mean size (mark 50%); the sign is right in 10, 11, 10, 9 and 10 of 11 (mark 80%). That passes.", "Undoped rutile TiO₂ is much too soft here. Its permittivity in r²SCAN+rVV10 is about 270 along a and 440 along c, against a measured 90 and 167 at room temperature, and 115 and 251 at 4 K (Samara and Peercy). So it probably turns polar too readily with strain or dopants. In PBEsol even the stress-free crystal distorts, by its vibration at (½, ½, ¼), which the real one doesn't.", "A ferroelectric cell's permittivity is that of one frozen domain. So a dopant or strain that makes it more polar can lower it here, and yet raise it at room temperature, by bringing the Curie point nearer. No such permittivity has a check against measurements.", "A finer k-mesh moved a soft mode's force constant by up to 0.1 eV/Å² in rutile, anatase and SrTiO₃, which is about 3% of a permittivity of 100, and 30% of one of 1,000. Equivalent axes can differ by as much. Four cases were repeated whole on finer meshes, which moved their gaps by under 1%.", "In the first 63 repeats in Quantum ESPRESSO, with other potentials, PBEsol's 1/ε differed by a median 3%. Soft crystals differed more: KTaO₃'s permittivity was about 330 here and 2,500 there, and BaO's 109 and 75.", "A doped cell is one arrangement, and not an average over them. So the arrangement, and the cell's shape, can decide the sign of a change, and of a trend with the share.", "The learned potential slightly favours polar forms. Of the first 135 cells that were searched again from another seed, two ended lower, by 1 and 4 meV per formula unit. "], "doubts": ["Some of these results are doubtful; see the notes after them."], "static_permittivity_normal_to_the_film": {"r²SCAN+rVV10": 91.4, "PBEsol": 108, "LDA": 92.6}, "static_permittivity_along_a_b_c": {"r²SCAN+rVV10": [114, 114, 91.4], "PBEsol": [124, 124, 108], "LDA": [112, 112, 92.6]}, "mean_static_permittivity": {"r²SCAN+rVV10": 107, "PBEsol": 119, "LDA": 105}, "principal_static_permittivities": {"r²SCAN+rVV10": [85.3, 88.9, 146], "PBEsol": [101, 105, 151], "LDA": [81.4, 92.0, 142]}, "optical_permittivity_along_a_b_c": {"PBEsol on the r²SCAN+rVV10 structure": [6.5, 6.5, 7.51], "PBEsol": [6.4, 6.4, 7.46], "LDA": [6.56, 6.56, 7.56]}, "normal to the film": {"static_permittivity's_numerical_range": {"r²SCAN+rVV10": [89.2, 93.7], "PBEsol": [105, 111], "LDA": [90.5, 94.8]}, "permittivity_between_fields_of_±1_MV_per_cm": {"r²SCAN+rVV10": 91.6, "PBEsol": 108, "LDA": 92.3}, "polarisation_gained_in_each_field_uC_per_cm2": {"r²SCAN+rVV10": [8.07, 7.97], "PBEsol": [9.66, 9.28], "LDA": [8.08, 8.08]}, "energy_stored_in_each_field_J_per_cm3": {"r²SCAN+rVV10": [4.05, 3.97], "PBEsol": [4.84, 4.61], "LDA": [4.03, 4.04]}}, "soft_mode_along_a_b_c_per_cm": {"r²SCAN+rVV10": [116, 116, 116], "PBEsol": [80, 80, 111], "LDA": [115, 115, 115]}, "its_share_of_the_ions'_permittivity": {"r²SCAN+rVV10": [0.2, 0.2, 0.12], "PBEsol": [0.13, 0.13, 0.17], "LDA": [0.31, 0.31, 0.1]}, "the_cell's_lowest_and_highest_optical_vibration_per_cm": {"PBEsol": [52, 837]}, "gap_eV": {"r²SCAN+rVV10": 2.35, "PBEsol": 1.99, "LDA": 1.94, "HSE06": 3.56, "dielectric-dependent hybrid": 3.33}, "dielectric-dependent_hybrid's_share_of_exact_exchange": 0.146, "space_group": {"r²SCAN+rVV10": "Cm, with a polar distortion", "PBEsol": "Cm, with a polar distortion", "LDA": "Cm, with a polar distortion"}, "a_b_c_A": {"r²SCAN+rVV10": [4.58, 4.58, 2.957], "PBEsol": [4.592, 4.592, 2.949], "LDA": [4.551, 4.551, 2.929]}, "angles_deg": {"r²SCAN+rVV10": [90.0, 90.0, 90.3], "PBEsol": [90.0, 90.0, 90.2], "LDA": [90.0, 90.0, 90.3]}, "volume_per_formula_unit_A3": {"r²SCAN+rVV10": 31.02, "PBEsol": 31.1, "LDA": 30.33}, "mean_polar_shift_of_Ti_along_a_b_c_A": {"r²SCAN+rVV10": [0.02, 0.02, -0.033], "PBEsol": [0.024, 0.024, -0.036], "LDA": [0.017, 0.017, -0.033]}, "polarisation_of_the_ions'_shifts_by_formal_charges_uC_per_cm2": {"r²SCAN+rVV10": 6.6, "PBEsol": 7.4, "LDA": 6.7}, "as_a_film": {"normal_along_a_b_c": [0.0, 0.0, 1.0], "mean_stress_in_the_plane_GPa": {"r²SCAN+rVV10": 0.0, "PBEsol": 0.0, "LDA": 0.0}, "energy_over_the_stress-free_cell_meV_per_formula_unit": {"r²SCAN+rVV10": 0.0, "PBEsol": 0.0, "LDA": 0.0}}, "what_explains_them_in_r²SCAN+rVV10": {"by_element": {"Ti": {"mean_bond_A": 1.95, "shortest_bond_A": 1.829, "coordination": 5.8, "largest_shift_A": 0.16, "mean_PBEsol_born_charge_along_a_b_c_e": [5.95, 5.95, 6.94]}, "Al": {"mean_bond_A": 1.919, "shortest_bond_A": 1.889, "coordination": 6.0, "largest_shift_A": 0.01, "mean_PBEsol_born_charge_along_a_b_c_e": [3.6, 3.6, 4.21]}, "Ta": {"mean_bond_A": 1.975, "shortest_bond_A": 1.954, "coordination": 6.0, "largest_shift_A": 0.04, "mean_PBEsol_born_charge_along_a_b_c_e": [7.09, 7.09, 8.6]}, "O": {"largest_shift_A": 0.06, "mean_PBEsol_born_charge_along_a_b_c_e": [-2.9, -2.9, -3.4]}}, "framework's_bonds": {"ideal": 48, "lost": 0, "new": 0}, "valence_edge": {"over_the_mean_potential_at_the_oxygen_cores_eV": 122.76, "elements'_shares": {"O": 0.98}}, "conduction_edge": {"over_the_mean_potential_at_the_oxygen_cores_eV": 125.12, "elements'_shares": {"Ti": 0.87, "O": 0.07, "Ta": 0.06}}}, "changes": {"from": "rutile TiO₂ with 1 Al for Ti and 1 Ta for Ti in 8 formula units, in the lowest arrangement found, stress-free", "1000 over the mean static permittivity": {"r²SCAN+rVV10": 0.0, "PBEsol": 0.0, "LDA": 0.0, "methods_agree_on_the_sign": "too close to tell"}, "the gap, in eV": {"r²SCAN+rVV10": 0.0, "PBEsol": 0.0, "LDA": 0.0, "HSE06": 0.0, "dielectric-dependent hybrid": 0.0, "methods_agree_on_the_sign": "too close to tell"}}, "r²SCAN+rVV10_structure": {"cell_A": [[4.568, 4.568, -0.001], [4.593, -4.593, 0.0], [-4.58, 0.013, -5.913]], "fractional_positions": {"Ti": "0.3650 0.8755 0.7510; 0.9014 0.3832 0.7663; 0.2562 0.2477 0.4955; 0.6262 0.1276 0.2552; 0.0005 0.0087 0.0175; 0.5092 0.4942 0.9884", "Al": "0.1240 0.6253 0.2506", "Ta": "0.7438 0.7504 0.5007", "O": "0.3736 0.1784 0.7479; 0.3736 0.5695 0.7479; 0.0515 0.7461 0.4922; 0.4366 0.7455 0.4910; 0.1227 0.3224 0.2495; 0.1227 0.9271 0.2495; 0.1987 0.5041 0.0082; 0.8748 0.0732 0.7510; 0.8748 0.6778 0.7510; 0.5528 0.2489 0.4979; 0.9443 0.2501 0.5003; 0.6232 0.4247 0.2455; 0.3007 0.9982 0.9964; 0.6910 0.9974 0.9947; 0.6232 0.8208 0.2455; 0.8092 0.5032 0.0064"}}, "notes_on_the_results": {"doubts": ["In r²SCAN+rVV10, PBEsol and the LDA the cell is polar, so its permittivity may be a frozen ferroelectric's, and far from that at room temperature."]}, "run_times": ["a search with the learned potential PET-MAD, 2 runs (24 atoms): 86 to 122 s each on 16 vCPUs (AMD EPYC).", "PBEsol relaxation in VASP, 6 runs (24 atoms): 171 to 362 s each on 16 vCPUs (AMD EPYC, Intel Xeon).", "PBEsol forces on displaced atoms in VASP, 16 runs (24 atoms): 672 to 1,168 s each on 16 vCPUs (AMD EPYC, Intel Xeon).", "r²SCAN+rVV10 relaxation in VASP, 2 runs (24 atoms): 957 to 976 s each on 16 vCPUs (Intel Xeon).", "PBEsol permittivity and Born charges by perturbation theory in VASP, 3 runs (24 atoms): 1,003 to 1,231 s each on 16 vCPUs (AMD EPYC, Intel Xeon).", "r²SCAN+rVV10 forces on displaced atoms in VASP, 9 runs (24 atoms): 507 to 1,044 s each on 16 vCPUs (AMD EPYC, Intel Xeon).", "r²SCAN+rVV10 relaxation under constant forces in VASP, 4 runs (24 atoms): 626 to 1,468 s each on 16 vCPUs (AMD EPYC).", "r²SCAN+rVV10 levels on a fine mesh in VASP (24 atoms): 383 s on 16 vCPUs (AMD EPYC).", "PBEsol relaxation under constant forces in VASP, 2 runs (24 atoms): 237 to 531 s each on 16 vCPUs (AMD EPYC, Intel Xeon).", "PBEsol levels on a fine mesh in VASP, 3 runs (24 atoms): 209 to 300 s each on 16 vCPUs (AMD EPYC).", "LDA relaxation in VASP, 2 runs (24 atoms): 466 to 485 s each on 16 vCPUs (AMD EPYC).", "LDA forces on displaced atoms in VASP, 6 runs (24 atoms): 232 to 623 s each on 16 vCPUs (AMD EPYC, Intel Xeon).", "LDA permittivity and Born charges by perturbation theory in VASP (24 atoms): 1,015 s on 16 vCPUs (AMD EPYC).", "LDA relaxation under constant forces in VASP, 2 runs (24 atoms): 237 to 727 s each on 16 vCPUs (AMD EPYC).", "LDA levels on a fine mesh in VASP (24 atoms): 173 s on 16 vCPUs (Intel Xeon).", "HSE06 single point in VASP, 2 runs (24 atoms): 856 to 1,985 s each on 32 vCPUs (AMD EPYC).", "dielectric-dependent hybrid single point in VASP (24 atoms): 730 s on 32 vCPUs (AMD EPYC)."]}